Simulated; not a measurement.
{"formula": "MgZnS2", "space_group": "P3m1", "property": "phonon spectrum", "method": {"name": "harmonic phonons by finite displacements in r²SCAN", "program": "The DFT code for the forces and phonopy 4.13 for the interpolation, with our own scripts for the force constants and sums", "known_error": "In our tests of r²SCAN on insulators without moments, the highest optical frequency at Γ, without any longitudinal shift, was typically 1.3% from the measured one (91 crystals) and the entropy at 298 K 1.2% (62), with nine in ten within about 6 and 4%, but one soft polar mode was 30% too low."}, "notes": ["The force constants are from frozen waves at 8 distinct wavevectors, on a superlattice that is at least 12 Å across.", "The LO–TO splitting is from Born charges and ε∞ found by perturbation theory with r²SCAN.", "The optical frequencies at Γ are without the shift of the longitudinal modes.", "The sums over the modes are given whether or not the crystal survives to each temperature, and leave out anharmonicity and thermal expansion.", "An instability between the calculated wavevectors could be missed, as could a weak one to a uniform strain.", "The Debye temperature is that of a Debye spectrum with the same mean frequency, and can lie far from the usual one, which rests on the sound waves.", "The dispersion's lines are in the reciprocal axes of the conventional cell, and run from Γ up to the wave that doubles the primitive cell. A point with * is interpolated, which is least sure for the lowest branches, and can make a real mode imaginary. At ζ = 0 the longitudinal modes have their shift for that direction.", "The remaining notes are on the crystal's structure and ground state.", "The gap in r²SCAN is typically 20 to 30% too narrow, by our tests."], "values": {"has_imaginary_modes": false, "highest_frequency_cm-1": 416, "optical_frequencies_at_gamma_cm-1": [80, 80, 225, 247, 247, 314, 338, 366, 366], "highest_longitudinal_frequency_at_gamma_cm-1": 416, "frequencies_at_zone_boundary_cm-1": {"A": [50, 50, 72, 72, 127, 192, 246, 246, 326, 365, 365, 410], "M": [75, 103, 109, 142, 191, 254, 263, 291, 300, 351, 368, 372], "L": [85, 89, 100, 110, 207, 262, 270, 292, 306, 350, 367, 372]}, "dispersion_cm-1": {"(ζ, 0, 0)": {"ζ = 0": [0, 0, 0, 80, 80, 225, 247, 279, 314, 338, 366, 416], "ζ = 1/8*": [33, 33, 69, 86, 110, 220, 250, 285, 313, 336, 366, 413], "ζ = 1/4": [59, 65, 99, 118, 157, 218, 255, 292, 310, 333, 366, 405], "ζ = 3/8*": [71, 91, 108, 139, 182, 240, 261, 292, 305, 339, 367, 389], "ζ = 1/2": [75, 103, 109, 142, 191, 254, 263, 291, 300, 351, 368, 372]}, "(ζ, ζ, 0)": {"ζ = 0": [0, 0, 0, 80, 80, 225, 247, 279, 314, 338, 366, 416], "ζ = 1/6*": [73, 79, 117, 123, 160, 220, 262, 291, 308, 332, 370, 398], "ζ = 1/4": [98, 101, 138, 148, 179, 241, 274, 287, 301, 339, 372, 377], "ζ = 1/3*": [106, 108, 140, 165, 182, 250, 276, 286, 297, 349, 355, 379], "ζ = 1/2": [75, 103, 109, 142, 191, 254, 263, 291, 300, 351, 368, 372]}, "(0, 0, ζ)": {"ζ = 0": [0, 0, 0, 80, 80, 233, 247, 247, 323, 366, 366, 410], "ζ = 1/8*": [17, 17, 41, 79, 79, 229, 247, 247, 323, 365, 365, 410], "ζ = 1/4*": [33, 33, 77, 77, 80, 217, 246, 246, 324, 365, 365, 410], "ζ = 3/8*": [44, 44, 74, 74, 112, 201, 246, 246, 325, 365, 365, 410], "ζ = 1/2": [50, 50, 72, 72, 127, 192, 246, 246, 326, 365, 365, 410]}}, "density_of_states": {"bin_width_cm-1": 25, "percent_of_modes": [0, 1, 4, 14, 10, 5, 2, 5, 3, 3, 11, 9, 8, 6, 12, 5, 2]}, "mean_frequency_cm-1": 230, "mean_frequency_by_element_cm-1": {"Mg": 272, "Zn": 141, "S": 254}, "debye_temperature_of_the_mean_frequency_K": 442, "widest_gap_cm-1": 6, "branch_groups": [{"branches": 9, "range_cm-1": [0, 326], "kinetic_energy_percent": {"S": 52, "Zn": 33, "Mg": 15}}, {"branches": 3, "range_cm-1": [332, 416], "kinetic_energy_percent": {"Mg": 55, "S": 44}}], "zero_point_energy_meV_per_atom": 42.8, "vibrational_free_energy_meV_per_atom": {"50 K": 42, "100 K": 40, "200 K": 25, "298 K": 1, "600 K": -113, "1000 K": -322}, "vibrational_entropy_J_per_K_mol_atoms": {"50 K": 2.5, "100 K": 8.2, "200 K": 19.1, "298 K": 27.5, "600 K": 43.8, "1000 K": 56.3}, "isochoric_heat_capacity_J_per_K_mol_atoms": {"50 K": 5.1, "100 K": 11.8, "200 K": 19.5, "298 K": 22.1, "600 K": 24.2, "1000 K": 24.7}, "isochoric_specific_heat_at_298_K_J_per_g_K": 0.576, "mean_on_site_force_constant_N_per_m": {"Mg": 124, "Zn": 97, "S": 139}, "rms_displacement_along_one_axis_at_298_K_Å": {"Mg": 0.109, "Zn": 0.109, "S": 0.099}, "rms_displacement_along_one_axis_at_0_K_Å": {"Mg": 0.059, "Zn": 0.049, "S": 0.052}, "rms_displacement_by_axis_at_298_K_Å": {"Mg": {"c": 0.111, "perpendicular to c": 0.108}, "Zn": {"c": 0.108, "perpendicular to c": 0.109}, "S": {"c": 0.098, "perpendicular to c": 0.099}}}, "structure": {"cell": {"a": 3.91, "c": 6.384}, "sites": [["Mg", "1a", 0, 0, 0], ["Zn", "1b", "1/3", "2/3", 0.498], ["S", "1a", 0, 0, 0.6145], ["S", "1b", "1/3", "2/3", 0.132]], "relaxed_in": "r²SCAN", "starting_structure": "a calculated one from the Open Quantum Materials Database"}, "ground_state": {"method": "r²SCAN", "program": "dft", "energy_above_hull_meV_per_atom": 32, "magnetic_order": "none"}, "notes_on_the_results": {"notes": ["The zone's boundary is listed only where a wave doubles the cell. The softest mode there has 66% of its kinetic energy on Zn and 31% on S, and moves the atoms mostly perpendicular to c. Zn moves furthest."]}, "run_times": {"this_property": ["r²SCAN single point, 29 runs: from 8 s (4 atoms, 288 k-points) to 22 s (8 atoms, 144 k-points) on 4 vCPUs (AMD EPYC), summing to 8.7 min.", "r²SCAN single point, 28 runs (16 atoms, 72 k-points): 8 to 13 s each on 16 vCPUs (AMD EPYC), summing to 4.7 min.", "r²SCAN DFPT permittivity and Born charges with their ground state (4 atoms, 144 k-points, further k-points of its own for the field's response): 17 s on 4 vCPUs (AMD EPYC).", "phonopy, phonon spectrum and thermal properties from given force constants (4 atoms): 2 s on 4 vCPUs (AMD EPYC).", "phonopy, phonon density of states from given force constants (4 atoms): 2 s on 4 vCPUs (AMD EPYC).", "phonopy, phonon dispersion from given force constants (4 atoms): 2 s on 4 vCPUs (AMD EPYC).", "Together these used 1.9 vCPU-hours."]}}